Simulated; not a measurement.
{"formula": "MnAlCl6", "space_group": "C2", "property": "band gap", "method": {"name": "HSE06, without phonons or spin–orbit coupling", "program": "dft", "known_error": "In our tests on 44 magnetic insulators of 3d metals, HSE06 missed the measured gap, mostly an edge of absorption, by 0.7 eV on average, and was usually too wide."}, "notes": ["The least direct gap is taken within one spin.", "HSE06's band edges were sought on its k-mesh, at points where the ground state's bands lie at or near their edges, and where its own levels pointed to a narrower gap. So a place that symmetry doesn't fix is usually taken from those bands, and is only rough.", "HSE06 can hold up moments and open a false gap in a compound that is really a metal, as many with one d electron or a mixed valence are.", "Coordinates of k are in the reciprocal axes of the conventional cell.", "The remaining notes are on the crystal's structure and ground state.", "r²SCAN+U+rVV10 can choose the wrong magnetic order, or give one to a crystal that really has none."], "structure": {"cell": {"a": 5.914, "b": 10.593, "c": 6.044, "beta": 106.22}, "sites": [["Mn", "2a", 0, 0, 0], ["Al", "2a", 0, 0.6736, 0], ["Cl", "4c", 0.2205, 0.8251, 0.2326], ["Cl", "4c", 0.239, 0.6552, 0.7627], ["Cl", "4c", 0.2531, 0.0117, 0.7756]], "relaxed_in": "r²SCAN+U+rVV10 (U = 1.7 eV on Mn)", "starting_structure": "a calculated one from the Open Quantum Materials Database"}, "values": {"band_gap_eV": 1.42, "gap_type": "indirect", "valence_top_at": "zone-boundary point k = (0, 1, 0)", "conduction_bottom_at": "near k = (0.33, 0, −0.25)", "least_direct_gap_eV": 1.54, "least_direct_gap_at": "zone-boundary point k = (0, 1, 0)", "sizes_of_the_largest_moments_within_atomic_spheres_μB": {"Mn": 3.74}}, "ground_state": {"method": "r²SCAN+U+rVV10", "program": "dft", "energy_above_hull_meV_per_atom": 11, "band_gap_eV": 0.39, "magnetic_order": "ferromagnetic"}, "notes_on_the_results": {"notes": ["Both edges belong to the majority spin."]}, "run_times": {"this_property": ["HSE06 single point with band energies (8 atoms, 36 k-points, bands at 5 k-points, spin-polarised): 25 s on 16 vCPUs (Intel Xeon)."]}}